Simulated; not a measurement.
{"formula": "AgFe2S3", "space_group": "Cmce", "property": "relaxed structure and formation energy", "method": {"name": "r²SCAN", "program": "dft", "known_error": "On compounds other than oxides and halides in our tests, it missed measured formation enthalpies by 0.06 eV per atom and volumes by 1.6% on average. Its competing phases and elements may have used any of our builds. Put on one zero, their energies agreed within 0.13 meV per atom in nine of ten, but about one magnetic run in fifty ended in another state."}, "notes": ["The hull is built from a list of measured and predicted phases of these elements, in the same method. Most of those were relaxed by a learned potential and then loosely by DFT, which in a few left the potential's cell as it was.", "In our tests the cohesive energies of 22 transition metals missed by 0.4 eV per atom on average, and a compound carries its elements' errors in proportion.", "A label such as S1 counts that element's sites, in the structure's order.", "A real form can lie above another if it is made at high pressure or temperature. DFT can also misrank two forms, as r²SCAN puts rutile above anatase, and hcp Co above bcc.", "r²SCAN's large moments can open a gap in a chalcogenide or pnictide of Fe, Co or Ni that is really a metal, as FeSe is, though a real gap may also be over twice as wide.", "r²SCAN can choose the wrong magnetic order, or give one to a crystal that really has none."], "structure": {"cell": {"a": 11.589, "b": 6.589, "c": 12.943}, "sites": [["Ag", "8f", 0, 0.1451, 0.1956], ["Fe", "16g", 0.1648, 0.1592, 0.4372], ["S", "8f", 0, 0.2082, 0.876], ["S", "16g", 0.1768, 0.172, 0.6144]], "relaxed_in": "r²SCAN", "before_relaxation": {"source": "a measured one from the Crystallography Open Database", "space_group": "Cmce", "cell": {"a": 11.639, "b": 6.615, "c": 12.693}, "sites": [["Ag", "8f", 0, 0.1469, 0.1996], ["Fe", "16g", 0.1649, 0.1665, 0.4365], ["S", "8f", 0, 0.1952, 0.88], ["S", "16g", 0.1786, 0.1658, 0.6179]]}}, "values": {"formation_energy_eV_per_atom": -0.498, "energy_above_hull_meV_per_atom": 6, "cohesive_energy_eV_per_atom": 4.01, "band_gap_eV": 0.95, "gap_is_direct": true, "least_direct_gap_eV": 0.95, "density_g_per_cm3": 4.24, "volume_Å3_per_atom": 20.59, "magnetic_order": "antiferromagnetic", "kind_of_order_is_decided_in_this_method": true, "net_moment_μB_per_formula_unit": 0.0, "dimensions_of_bonding": 3, "is_polar": false, "nearest_neighbours_Å": {"Fe–S": 2.24, "Ag–S": 2.51}, "neighbours": {"Ag": "4 S (1 at 2.51, 1 at 2.53 and 2 at 2.60 Å) [AgS₄ tetrahedron, angles 101 to 134°]", "Fe": "4 S at 2.24 to 2.30 Å and 2 Fe at 2.65 and 2.82 Å [FeS₄ tetrahedron, angles 103 to 113°]", "S1": "2 Fe at 2.24 Å (117° apart) and 2 Ag at 2.51 and 2.53 Å", "S2": "3 Fe (1 at 2.25, 1 at 2.29 and 1 at 2.30 Å) and 1 Ag at 2.60 Å"}, "shortest_distances_of_other_pairs_Å": {"Ag–Ag": 3.58, "Ag–Fe": 3.67}, "lowest_mixture_of_other_formulas": [{"formula": "AgFeS2", "space_group": "I-42d", "share_of_atoms": 0.667, "formation_energy_eV_per_atom": -0.443, "structure_is_from": "the Materials Project"}, {"formula": "FeS", "space_group": "P4/nmm", "share_of_atoms": 0.333, "formation_energy_eV_per_atom": -0.55, "structure_is_from": "the Materials Project"}], "energy_above_that_mixture_meV_per_atom": -19}, "measured": ["Measured at an unlisted temperature: a = 11.639 Å, b = 6.615 Å and c = 12.693 Å (Neues Jahrbuch für Mineralogie, Monatshefte, page 458, 1987; COD 9009340). The relaxed volume is 1.1% larger. In the measured cell, the relaxed fractional coordinates put every atom within 0.10 Å of its measured place.", "Measured: density 4.303 g/cm³ (sternbergite, 298 K, X-ray cell volume).", "Measured: volume 20.36 Å³/atom (diffraction)."], "notes_on_the_results": {"notes": ["DFT reaches this structure both by itself and after a learned potential has taken the relaxation's first steps. No distortion of lower symmetry was looked for, except any that an order of spins or orbitals brings, so the crystal may be unstable against one.", "Through its 4 S, Ag shares corners with 2 Ag (Ag–S–Ag 91°) and 10 Fe. Through its 4 S, Fe shares edges with 2 Fe, and corners with 5 Ag and 3 Fe (Fe–S–Fe 116 to 117°).", "The formation energy is relative to fcc Ag, ferromagnetic bcc Fe and orthorhombic S₈.", "The crystal lies 6 meV per atom above another structure of this formula, a measured one (COD 9013697) in space group P2_1/c. That structure has a formation energy of −0.503 eV per atom and 20.6 Å³ per atom, and is listed with 24 atoms in its primitive cell. On its own mesh of k-points, that structure's gap is 1.0 eV in r²SCAN (a full calculation may find another magnetic order, and a gap that differs by about 1 eV).", "The band gap is direct, at the zone-boundary point k = (1, 0, 0). Here k is in the reciprocal axes of the conventional cell."]}, "run_times": {"relaxation_and_ground_state": ["r²SCAN single point, 2 runs (24 atoms, 24 k-points, spin-polarised): 31 to 35 s each on 4 vCPUs (AMD EPYC).", "r²SCAN single point, 42 runs: from 9 s (24 atoms, 108 k-points, light settings) to 3.1 min (24 atoms, 108 k-points, spin-polarised, light settings) on 16 vCPUs, summing to 39 min.", "r²SCAN relaxation, 10 runs (24 atoms): from 15 s (108 k-points, 2 steps) to 1.9 min (108 k-points, spin-polarised, 13 steps) on 16 vCPUs, summing to 7.9 min.", "r²SCAN single point with band energies, 2 runs (24 atoms, 108 k-points, spin-polarised): 37 s (bands at 4 k-points) and 74 s (bands at 55 k-points) on 16 vCPUs (AMD EPYC).", "Together these used 13 vCPU-hours."]}}